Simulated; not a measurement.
{"material": "amorphous W₅₃Zr₂₈Al₁₄Cu₅", "nominal_atomic_percent": {"Al": 14.0, "Cu": 5.0, "W": 53.0, "Zr": 28.0}, "how_its_cells_were_made": "The learned potential PET-MAD-S 1.6 cooled 6 melts of about 100 atoms (starting temperature 3000 to 3300 K) at 33 to 37 K/ps, with its pressure corrected to DFT's, to 45% of their starting temperature, and then to 300 K in a few ps. VASP, in r²SCAN at one k-point, without spin, then relaxed each glass's atoms and volume at 0 K. So fast a quench leaves more disorder than a real glass has, and the composition may really crystallise or unmix.", "cell": "Number 2 of 6. One cell's values scatter about the glass's.", "atoms_in_the_cell": {"Al": 15, "Cu": 5, "W": 55, "Zr": 29}, "structure": {"method": "A learned potential's quench, relaxed in r²SCAN by VASP.", "cubic_cell_side_angstrom": 12.297, "positions_angstrom": {"Al": [[4.1, 2.76, 11.02], [7.41, 3.84, 3.82], [5.96, 6.02, 9.18], [5.23, 5.33, 4.76], [0.63, 8.66, 4.97], [10.42, 8.26, 6.68], [1.06, 9.13, 9.86], [10.34, 6.31, 11.97], [5.26, 11.73, 0.84], [2.72, 0.54, 11.38], [8.8, 2.26, 12.23], [0.04, 11.86, 2.57], [7.62, 2.16, 8.6], [2.33, 8.19, 0.08], [4.92, 9.05, 6.3]], "Cu": [[6.81, 0.28, 2.93], [11.42, 10.38, 4.22], [5.36, 7.8, 4.08], [7.45, 10.86, 10.34], [6.78, 2.38, 11.08]], "W": [[4.26, 11.9, 3.39], [0.77, 11.01, 12.11], [6.06, 6.83, 6.68], [3.95, 5.33, 7.21], [11.12, 6.44, 4.83], [9.32, 10.87, 5.98], [5.02, 3.36, 8.69], [8.68, 8.27, 1.2], [1.54, 11.29, 4.69], [7.61, 6.91, 11.22], [0.95, 1.33, 0.86], [5.6, 1.27, 7.19], [3.13, 7.1, 5.42], [3.42, 6.87, 2.48], [3.37, 9.53, 4.1], [6.44, 9.31, 12.22], [5.38, 4.59, 2.27], [1.65, 3.3, 11.53], [11.09, 4.82, 2.63], [10.81, 5.37, 7.32], [0.74, 6.25, 1.07], [3.09, 4.21, 3.84], [8.76, 6.3, 5.86], [6.6, 2.34, 1.51], [4.35, 11.05, 8.09], [10.42, 2.68, 7.79], [1.05, 9.23, 2.32], [2.43, 9.81, 6.64], [4.25, 9.26, 1.61], [4.75, 7.43, 11.28], [3.11, 5.15, 0.51], [9.04, 2.2, 2.45], [1.3, 3.78, 2.08], [11.47, 4.28, 9.58], [2.57, 11.39, 1.6], [2.07, 1.6, 3.89], [3.14, 1.38, 8.8], [9.25, 9.93, 8.52], [11.93, 8.5, 12.11], [9.1, 9.02, 11.04], [10.68, 10.07, 1.42], [10.54, 0.14, 7.98], [7.69, 8.89, 6.1], [11.67, 2.23, 2.89], [10.98, 7.42, 2.32], [1.96, 11.45, 9.07], [11.07, 10.74, 10.52], [1.14, 6.44, 3.65], [7.48, 11.76, 7.88], [10.79, 0.41, 0.53], [3.48, 0.17, 5.98], [3.59, 5.33, 10.15], [9.51, 8.67, 4.14], [3.41, 2.93, 6.33], [6.01, 7.06, 1.36]], "Zr": [[3.77, 2.07, 1.49], [8.17, 11.65, 0.51], [7.04, 4.2, 6.81], [11.27, 3.48, 0.06], [10.99, 7.62, 9.44], [5.58, 0.39, 10.09], [9.34, 11.82, 3.25], [8.77, 4.38, 10.11], [6.29, 8.99, 8.96], [6.87, 9.75, 2.97], [3.85, 10.22, 10.96], [9.9, 3.71, 5.0], [3.54, 7.83, 8.65], [5.25, 2.16, 4.33], [6.21, 11.43, 5.44], [1.0, 6.21, 10.59], [8.45, 7.04, 8.43], [0.95, 6.98, 7.24], [5.89, 4.73, 11.76], [0.08, 1.28, 10.14], [9.23, 0.59, 10.15], [0.98, 1.22, 7.01], [8.4, 4.83, 1.18], [11.28, 0.74, 5.23], [1.66, 3.85, 8.45], [7.77, 6.65, 3.54], [8.27, 1.42, 5.74], [0.65, 4.02, 5.3], [12.11, 10.38, 7.28]]}}, "density": {"method": "The volume that VASP's r²SCAN gave after the learned potential's quench.", "known_error": "Against 31 measured amorphous metals it was 3% high on average, and its root-mean-square error in a change was 9%.", "g_per_cm3": 12.0}, "resistivity": {"method": "Calculated by the Kubo–Greenwood formula, in r²SCAN without spin, by our plane-wave PAW DFT code, at 500 eV on a shifted 3×3×3 mesh. The formula's delta function is broadened to a half-width of 0.1 eV at 1/e of its height. The conductivity is averaged over the axes. The structure is VASP's relaxed one, with no thermal motion, so the temperature enters only by the Fermi function. Spin–orbit coupling, localisation beyond the cell, and a real sample's impurities, voids and surfaces are left out.", "known_error": "It narrowly missed our bar on 93 measured amorphous metals with under 40% of Mn, Fe and Co. It was about 10% low on average, and the root-mean-square error of the logarithm was 26% (32% among films), against 53% for one constant. By a split made afterwards, the 71 that are based on transition metals give 21% against 28%, with 83% of clearly different pairs in the right order, where our bar is 85%. All ten that measure over 300 µΩ cm came out at 0.4 to 0.7 of that. Only one of the 93 held nitrogen, and none was a boride or phosphide of an early transition metal.", "cautions": ["Some of these results are doubtful; see the notes after them."], "at_300_k_microohm_cm": 167.0, "at_other_broadenings_microohm_cm": {"0.05 eV": 176.0, "0.2 eV": 162.0, "0.4 eV": 157.0}, "notes_on_the_results": {"cautions": ["In this cell, the program found no broadening at which the conductivity is level at 300 K.", "Among the checked alloys that were calculated at 100 to 200 µΩ cm, one constant did as well as this method (22%), so a small difference from another such alloy may not be real."]}}, "density_of_states": {"method": "Our sums over the same levels, in r²SCAN without spin, by our plane-wave PAW DFT code, each broadened by exp(−x²/s²) with s = 0.15 eV, and counting both spins.", "known_error": "It wasn't checked against measurements. A measured Sommerfeld coefficient is larger than the bare one, by the electrons' coupling to vibrations and spins.", "at_the_fermi_level_per_ev_and_atom": 0.7}, "run_times": ["r²SCAN ground state and Kubo–Greenwood sums in our DFT code (104 atoms): 365 s on 16 vCPUs (AMD EPYC)."]}